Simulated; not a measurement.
{"formula": "C6H2O2N2Cl2", "space_group": "P-1", "property": "relaxed structure and formation energy", "method": {"name": "r²SCAN+rVV10", "program": "dft", "known_error": "On molecular and organic crystals with hydrogen in our tests, none with a Hubbard U, it put 14 formation energies 0.1 eV per atom below their measured enthalpies, and made volumes 5% too small, on average. Its competing phases and elements may have used any of our builds. Put on one zero, their energies agreed within 0.13 meV per atom in nine of ten, but about one magnetic run in fifty ended in another state."}, "notes": ["A learned potential took the relaxation's first steps, and DFT finished it. No distortion of lower symmetry was looked for, except any that an order of spins or orbitals brings, so the crystal may be unstable against one.", "The hull is built from a list of measured and predicted phases of these elements, in the same method. Most of those were relaxed by a learned potential and then loosely by DFT, which in a few left the potential's cell as it was.", "The cohesive energy is relative to free atoms, and not to free molecules.", "An organic compound can lie far above the hull and still keep, since its bonds change only over high barriers.", "A label such as C1 counts that element's sites, in the structure's order.", "The formation energy is relative to graphite, H₂ molecules, O₂ molecules, N₂ molecules and Cl₂ molecules.", "Our list of phases has no other structure of this formula, so none was compared."], "caution": "Some of these results are doubtful; see the notes after them.", "structure": {"cell": {"a": 7.157, "b": 7.551, "c": 8.102, "alpha": 91.95, "beta": 110.02, "gamma": 115.98}, "sites": [["C", "2i", 0.0273, 0.2639, 0.3944], ["C", "2i", 0.0364, 0.2873, 0.0921], ["C", "2i", 0.1273, 0.3677, 0.2801], ["C", "2i", 0.1619, 0.9202, 0.6838], ["C", "2i", 0.1637, 0.9014, 0.9843], ["C", "2i", 0.2562, 0.0016, 0.8718], ["H", "2i", 0.2449, 1.0059, 0.602], ["H", "2i", 0.4068, 0.1473, 0.9265], ["O", "2i", 0.3313, 0.5699, 0.1434], ["O", "2i", 0.4527, 0.6774, 0.4491], ["N", "2i", 0.1594, 0.4081, 0.0126], ["N", "2i", 0.3115, 0.5456, 0.3165], ["Cl", "2i", 0.1357, 0.3653, 0.6197], ["Cl", "2i", 0.2828, 0.9959, 0.2121]], "relaxed_in": "r²SCAN+rVV10", "before_relaxation": {"source": "a measured one from the Crystallography Open Database", "space_group": "P-1", "cell": {"a": 7.357, "b": 7.667, "c": 8.19, "alpha": 92.1, "beta": 109.81, "gamma": 117.31}, "sites": [["C", "2i", 0.0295, 0.2676, 0.3975], ["C", "2i", 0.0378, 0.2886, 0.0976], ["C", "2i", 0.1298, 0.3711, 0.2838], ["C", "2i", 0.1581, 0.915, 0.679], ["C", "2i", 0.162, 0.9018, 0.9777], ["C", "2i", 0.2545, 0, 0.8672], ["H", "2i", 0.227, 0.983, 0.61], ["H", "2i", 0.381, 0.132, 0.91], ["O", "2i", 0.333, 0.5729, 0.1489], ["O", "2i", 0.4579, 0.6838, 0.4518], ["N", "2i", 0.1577, 0.4075, 0.0168], ["N", "2i", 0.3129, 0.5487, 0.3191], ["Cl", "2i", 0.1413, 0.3719, 0.6221], ["Cl", "2i", 0.2809, 0.9993, 0.2046]]}}, "values": {"formation_energy_eV_per_atom": 0.048, "energy_above_hull_meV_per_atom": 544, "cohesive_energy_eV_per_atom": 4.87, "band_gap_eV": 1.85, "gap_is_direct": false, "least_direct_gap_eV": 1.91, "density_g_per_cm3": 1.89, "volume_Å3_per_atom": 12.89, "magnetic_order": "none", "dimensions_of_bonding": 0, "is_polar": false, "nearest_neighbours_Å": {"C–H": 1.08, "O–N": 1.21, "C–N": 1.32, "C–C": 1.37, "C–Cl": 1.71}, "neighbours": {"C1 and C5": "2 C at 1.37 to 1.42 Å (117 to 118° apart) and 1 Cl at 1.71 to 1.72 Å", "C2 and C3": "1 N at 1.32 to 1.34 Å and 2 C at 1.41 to 1.42 Å", "C4 and C6": "1 H at 1.08 Å and 2 C at 1.37 to 1.42 Å (C–C–C 122°)", "H1 and H2": "1 C at 1.08 Å", "O1": "2 N at 1.35 and 1.47 Å (110° apart)", "O2": "1 N at 1.21 Å", "N1": "1 C at 1.32 Å and 1 O at 1.35 Å (C–N–O 106°)", "N2": "2 O at 1.21 and 1.47 Å and 1 C at 1.34 Å", "Cl1 and Cl2": "1 C at 1.71 to 1.72 Å"}, "lowest_mixture_of_other_formulas": [{"formula": "C", "share_of_atoms": 0.321}, {"formula": "CO2", "space_group": "Pa-3", "share_of_atoms": 0.214, "formation_energy_eV_per_atom": -1.384, "structure_is_from": "the Materials Project"}, {"formula": "NH4Cl", "space_group": "P-43m", "share_of_atoms": 0.214, "formation_energy_eV_per_atom": -0.706, "structure_is_from": "the Materials Project"}, {"formula": "C2Cl6", "space_group": "Pnma", "share_of_atoms": 0.143, "formation_energy_eV_per_atom": -0.301, "structure_is_from": "the Materials Project"}, {"formula": "N2", "space_group": "P4_2/mnm", "share_of_atoms": 0.107, "formation_energy_eV_per_atom": -0.047, "structure_is_from": "the Materials Project"}], "energy_above_that_mixture_meV_per_atom": 544}, "measured": ["Measured at 173 K: a = 7.357 Å, b = 7.667 Å, c = 8.190 Å, α = 92.10°, β = 109.81° and γ = 117.31° (Britton et al., Acta Crystallographica C, 2002; COD 2012611). The relaxed volume is 4.0% smaller. In the measured cell, the relaxed fractional coordinates put every atom but H within 0.07 Å of its measured place, and every H within 0.20 Å. A measured place of H is often rough, above all where it was found with X-rays, which hardly see H and put it too near the atom that it is bonded to.", "Measured: volume 13.42 Å³/atom (173 K, diffraction)."], "notes_on_the_results": {"notes": ["The strongest bonds, judged by their lengths, form separate C₆H₂O₂N₂Cl₂ groups, and the shortest contact between those is H–O at 2.39 Å. Between atoms other than H it is O–Cl at 3.02 Å.", "No moments survive from a start with parallel spins.", "The band gap is indirect, from a point near k = (−0.38, 0.56, 0.23) to the zone-boundary point k = (0, 0.5, 0). The least direct gap lies at a point near k = (−0.13, 0.55, 0.05). Here k is in the reciprocal axes of the conventional cell.", "In our tests on crystals of molecules, so narrow a gap in r²SCAN+rVV10 was typically 25 to 40% narrower than HSE06's, which may itself be too narrow."]}, "run_times": {"relaxation_and_ground_state": ["The learned potential PET-MAD, first guess at the structure, which DFT may not use (28 atoms): 23 s on 4 vCPUs (AMD EPYC).", "r²SCAN+rVV10 single point (28 atoms, 3×3×3 k-mesh, spin-polarised): 10 s on 16 vCPUs (AMD EPYC).", "r²SCAN+rVV10 relaxation, 3 runs (28 atoms): from 8 s (36 k-points, 2 steps) to 19 s (3×3×3 k-mesh, 12 steps) on 16 vCPUs (AMD EPYC), summing to 41 s.", "r²SCAN+rVV10 single point with band energies, 3 runs (28 atoms, 36 k-points): from 7 s (bands at 15 k-points) to 17 s (bands at 126 k-points) on 16 vCPUs (AMD EPYC), summing to 33 s.", "Together these used 24 vCPU-minutes."]}}